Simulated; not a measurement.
{"formula": "SrNi2Sb2", "space_group": "I4/mmm", "property": "phonon-limited electrical resistivity", "method": {"name": "An attempt at harmonic phonons and their coupling to the electrons by linear response in PBEsol, with spin–orbit coupling", "program": "dft", "known_error": "In our tests on 16 heavy metals it gave 0.6 to 1.3 times the measured resistivities, and typically 0.85 times."}, "notes": ["The second relaxation has no spin–orbit coupling.", "It's in PBEsol since we don't run r²SCAN's linear response with spin–orbit coupling."], "values": {"resistivity_300K_microohm_cm": null}, "structure": {"cell": {"a": 4.433, "c": 10.82}, "sites": [["Sr", "2a", 0, 0, 0], ["Ni", "4d", 0, 0.5, 0.25], ["Sb", "4e", 0, 0, 0.359]], "relaxed_in": "r²SCAN", "starting_structure": "a calculated one from the Materials Project"}, "ground_state": {"method": "r²SCAN", "program": "dft", "energy_above_hull_meV_per_atom": 12, "magnetic_order": "none"}, "notes_on_the_results": {"notes": ["No value is given. In PBEsol it has an imaginary harmonic phonon, of 6.9i meV at Γ. The crystal may distort, or be held by its atoms' own motion, or the functional may be wrong. Over the two modes of that frequency, Ni has 66% of the atoms' mean square displacement and Sb 34%. That displacement is 100% in the plane of a and b. Of the mean square motion between Ni and its nearest neighbours (Sb), 2% is along the bonds and the rest across them. For the linear response, the crystal was first relaxed again in PBEsol, where its volume is 2.8% smaller.", "The remaining notes are on the crystal's structure and ground state.", "The crystal lies 12 meV per atom above another structure of this formula, one from our own calculations in space group C2/m."]}, "run_times": {"this_property": ["PBEsol single point, 2 runs (5 atoms): 4 s (75 k-points) and 8 s (864 k-points) on 4 vCPUs (AMD EPYC).", "PBEsol relaxation (5 atoms, 400 k-points, 6 steps): 10 s on 4 vCPUs (AMD EPYC).", "PBEsol+SOC DFPT electron–phonon coupling with its ground state, Boltzmann resistivity and Eliashberg equations, stopped early after an imaginary phonon (5 atoms, 432 k-points, 16-point q-mesh): 3.1 min on 60 vCPUs (Intel Xeon).", "Together these used 3.1 vCPU-hours."]}}